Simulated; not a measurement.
{"formula": "AgCrTiS4", "space_group": "P1", "property": "electric field gradients and quadrupole couplings", "method": {"name": "r²SCAN", "program": "dft", "known_error": "In our tests on 74 crystals, none a known magnet or with a U, 83 quadrupole couplings lay typically 10% from the measured ones, but small ones can be far off, and in four salts with nearly degenerate d orbitals Fe's Mössbauer splittings were mostly 1.6 to 3 times too large."}, "notes": ["The gradients are for atoms at rest. Vzz is the tensor's principal value of largest size. A coupling is the size of eQVzz/h, for the isotope's tabulated quadrupole moment Q (Stone, IAEA, INDC(NDS)-0833, 2021). A site's number counts its element's sites in the structure's order.", "The gradients are those of the magnetic state, whose order, uneven filling of the orbitals or slight distortion can give a site a gradient or an asymmetry that the structure's symmetry forbids. Where it makes a site's atoms differ, the largest is given. An NQR line leaves out the hyperfine field of that order, which would split it.", "The remaining notes are on the crystal's structure and ground state.", "r²SCAN can choose the wrong magnetic order, or give one to a crystal that really has none."], "caution": "Some of these results are doubtful; see the notes after them.", "structure": {"cell": {"a": 5.967, "b": 6.929, "c": 13.706, "alpha": 75.42, "beta": 90.79, "gamma": 90.01}, "sites": [["Ag", "1a", 0, 0, 0], ["Ag", "1a", 0.0018, 0.7231, 0.5289], ["Ag", "1a", 0.6274, 0.4698, 0.0295], ["Ag", "1a", 0.6675, 1.2398, 0.5017], ["Cr", "1a", -0.0016, 0.1073, 0.7528], ["Cr", "1a", 0.1363, 0.108, 0.2559], ["Cr", "1a", 0.1373, 0.5998, 0.2562], ["Cr", "1a", 0.4927, 0.8622, 0.7553], ["Ti", "1a", 0.0156, 0.6222, 0.7557], ["Ti", "1a", 0.6384, 0.369, 0.2525], ["Ti", "1a", 0.6024, 0.8637, 0.2607], ["Ti", "1a", 0.4934, 0.333, 0.757], ["S", "1a", 0.2897, 0.9068, 0.1508], ["S", "1a", 0.2935, 0.4061, 0.1518], ["S", "1a", 0.163, 0.3058, 0.8585], ["S", "1a", 0.1684, 0.8069, 0.8613], ["S", "1a", 0.3379, 0.66, 0.6521], ["S", "1a", 0.4661, 0.0536, 0.364], ["S", "1a", 0.4678, 0.5502, 0.3626], ["S", "1a", 0.3245, 0.1582, 0.6481], ["S", "1a", 0.669, 0.0511, 0.8615], ["S", "1a", 0.8003, 0.1478, 0.1525], ["S", "1a", 0.8022, 0.6638, 0.1521], ["S", "1a", 0.6653, 0.5614, 0.8511], ["S", "1a", 0.8195, 0.916, 0.6503], ["S", "1a", 0.9746, 0.3029, 0.3589], ["S", "1a", 0.9683, 0.8072, 0.3499], ["S", "1a", 0.8255, 0.4019, 0.6508]], "relaxed_in": "r²SCAN", "starting_structure": "a calculated one from the Materials Project"}, "values": {"sites": {"Ag1": {"Vzz_1e21_V_per_m2": -4.22, "asymmetry": 0.6}, "Ag2": {"Vzz_1e21_V_per_m2": -10.3, "asymmetry": 0.1}, "Ag3": {"Vzz_1e21_V_per_m2": -9.59, "asymmetry": 0.21}, "Ag4": {"Vzz_1e21_V_per_m2": -2.74, "asymmetry": 0.58}, "Cr1": {"Vzz_1e21_V_per_m2": -1.45, "asymmetry": 0.25, "isotope": "53Cr", "quadrupole_coupling_size_MHz": 5.27, "highest_NQR_line_MHz": 2.66}, "Cr2": {"Vzz_1e21_V_per_m2": 1.59, "asymmetry": 0.39, "isotope": "53Cr", "quadrupole_coupling_size_MHz": 5.78, "highest_NQR_line_MHz": 2.96}, "Cr3": {"Vzz_1e21_V_per_m2": 1.7, "asymmetry": 0.43, "isotope": "53Cr", "quadrupole_coupling_size_MHz": 6.17, "highest_NQR_line_MHz": 3.18}, "Cr4": {"Vzz_1e21_V_per_m2": -1.48, "asymmetry": 0.51, "isotope": "53Cr", "quadrupole_coupling_size_MHz": 5.36, "highest_NQR_line_MHz": 2.8}, "Ti1": {"Vzz_1e21_V_per_m2": -1.82, "asymmetry": 0.35, "Vzz_axis": "at 72° to its shortest bond (to S)", "isotope": "49Ti", "quadrupole_coupling_size_MHz": 10.9, "highest_NQR_line_MHz": 2.3}, "Ti2": {"Vzz_1e21_V_per_m2": -1.48, "asymmetry": 0.81, "Vzz_axis": "at 80° to its shortest bond (to S)", "isotope": "49Ti", "quadrupole_coupling_size_MHz": 8.84, "highest_NQR_line_MHz": 1.76}, "Ti3": {"Vzz_1e21_V_per_m2": -1.18, "asymmetry": 0.97, "Vzz_axis": "at 58° to its shortest bond (to S)", "isotope": "49Ti", "quadrupole_coupling_size_MHz": 7.05, "highest_NQR_line_MHz": 1.36}, "Ti4": {"Vzz_1e21_V_per_m2": -1.18, "asymmetry": 0.49, "Vzz_axis": "at 64° to its shortest bond (to S)", "isotope": "49Ti", "quadrupole_coupling_size_MHz": 7.03, "highest_NQR_line_MHz": 1.47}, "S1": {"Vzz_1e21_V_per_m2": -1.8, "asymmetry": 0.82, "isotope": "33S", "quadrupole_coupling_size_MHz": 3.02, "highest_NQR_line_MHz": 1.67}, "S2": {"Vzz_1e21_V_per_m2": -3.84, "asymmetry": 0.86, "isotope": "33S", "quadrupole_coupling_size_MHz": 6.44, "highest_NQR_line_MHz": 3.6}, "S3": {"Vzz_1e21_V_per_m2": 2.62, "asymmetry": 0.73, "isotope": "33S", "quadrupole_coupling_size_MHz": 4.4, "highest_NQR_line_MHz": 2.39}, "S4": {"Vzz_1e21_V_per_m2": -3.17, "asymmetry": 0.89, "isotope": "33S", "quadrupole_coupling_size_MHz": 5.31, "highest_NQR_line_MHz": 2.99}, "S5": {"Vzz_1e21_V_per_m2": -4.17, "asymmetry": 0.89, "isotope": "33S", "quadrupole_coupling_size_MHz": 7.0, "highest_NQR_line_MHz": 3.94}, "S6": {"Vzz_1e21_V_per_m2": 3.37, "asymmetry": 0.81, "isotope": "33S", "quadrupole_coupling_size_MHz": 5.66, "highest_NQR_line_MHz": 3.12}, "S7": {"Vzz_1e21_V_per_m2": 3.17, "asymmetry": 0.74, "isotope": "33S", "quadrupole_coupling_size_MHz": 5.33, "highest_NQR_line_MHz": 2.9}, "S8": {"Vzz_1e21_V_per_m2": -4.49, "asymmetry": 0.34, "isotope": "33S", "quadrupole_coupling_size_MHz": 7.53, "highest_NQR_line_MHz": 3.84}, "S9": {"Vzz_1e21_V_per_m2": 3.66, "asymmetry": 0.91, "isotope": "33S", "quadrupole_coupling_size_MHz": 6.14, "highest_NQR_line_MHz": 3.47}, "S10": {"Vzz_1e21_V_per_m2": 2.16, "asymmetry": 0.34, "isotope": "33S", "quadrupole_coupling_size_MHz": 3.63, "highest_NQR_line_MHz": 1.85}, "S11": {"Vzz_1e21_V_per_m2": 3.1, "asymmetry": 0.74, "isotope": "33S", "quadrupole_coupling_size_MHz": 5.2, "highest_NQR_line_MHz": 2.83}, "S12": {"Vzz_1e21_V_per_m2": -2.86, "asymmetry": 0.76, "isotope": "33S", "quadrupole_coupling_size_MHz": 4.8, "highest_NQR_line_MHz": 2.63}, "S13": {"Vzz_1e21_V_per_m2": 1.86, "asymmetry": 0.91, "isotope": "33S", "quadrupole_coupling_size_MHz": 3.12, "highest_NQR_line_MHz": 1.76}, "S14": {"Vzz_1e21_V_per_m2": -4.35, "asymmetry": 0.54, "isotope": "33S", "quadrupole_coupling_size_MHz": 7.3, "highest_NQR_line_MHz": 3.83}, "S15": {"Vzz_1e21_V_per_m2": -2.22, "asymmetry": 0.91, "isotope": "33S", "quadrupole_coupling_size_MHz": 3.73, "highest_NQR_line_MHz": 2.11}, "S16": {"Vzz_1e21_V_per_m2": 2.2, "asymmetry": 0.72, "isotope": "33S", "quadrupole_coupling_size_MHz": 3.69, "highest_NQR_line_MHz": 2.0}}}, "ground_state": {"method": "r²SCAN", "program": "dft", "energy_above_hull_meV_per_atom": 18, "magnetic_order": "antiferromagnetic"}, "notes_on_the_results": {"notes": ["Where the asymmetry is near 1, Vzz's sign and axis say little.", "The remaining notes are on the crystal's structure and ground state.", "The crystal's relaxation moved far from the starting structure.", "Another structure of this formula, one from the Materials Project in space group I2_12_12_1, lies 14 meV per atom below the crystal.", "Without a U, the gap in r²SCAN of a compound with moments on an open d shell can be several times too narrow."]}, "run_times": {"this_property": ["r²SCAN single point with electric field gradients (56 atoms, 48 k-points, spin-polarised): 14 min on 16 vCPUs (Intel Xeon)."]}}